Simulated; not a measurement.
{"formula": "CrPtGa", "space_group": "Cm", "property": "plasma frequency and Fermi velocity", "method": {"name": "r²SCAN", "program": "The DFT code and BoltzTraP2 26.3.1", "known_error": "In our tests on 28 metals, its plasma frequencies missed the measured ones by 13% in the median and were mostly too high, most of all in the magnets Fe and FeSn, at 1.7 and 2.6 times the measured."}, "notes": ["BoltzTraP2 interpolated the bands from 614 irreducible k-points. The sums over the Fermi surface are at 300 K, without spin–orbit coupling. The plasma frequency is Drude's, unscreened. All electrons are taken to have one mean free path λ, which isn't calculated. Correlations that make electrons heavier are left out.", "These are the figures of the magnetic order that is given, and can change much with that order.", "The remaining notes are on the crystal's structure and ground state.", "r²SCAN puts the magnetic metals Cr, Fe and Co too low in energy beside many of their compounds, so one that has been made can seem unstable, most of all where that element is among its competing phases.", "r²SCAN can give a metal moments that are too large, or that the real one lacks, and can choose the wrong order.", "r²SCAN's large moments on Cr made several metals' volumes over 5% too large in our tests."], "caution": "The crystal's structure or ground state is in some doubt; see the notes after the results.", "values": {"plasma_frequency_eV": 4.56, "rms_fermi_velocity_1e5_m_per_s": 6.05, "resistivity_times_mean_free_path_1e-16_ohm_m2": 15.1, "lowest_plasma_frequency_eV": 3.61, "highest_plasma_frequency_eV": 5.46, "resistivity_times_mean_free_path_along_best_axis_1e-16_ohm_m2": 11.1, "resistivity_times_mean_free_path_along_worst_axis_1e-16_ohm_m2": 23.4, "spin_polarisation_of_current_percent": -11}, "structure": {"cell": {"a": 8.408, "b": 3.877, "c": 5.515, "beta": 103.09}, "sites": [["Cr", "2a", 0, 0, 0], ["Cr", "2a", 0.323, 0, 0.1548], ["Pt", "2a", 0.3501, 0, 0.672], ["Pt", "2a", 0.655, 0, 0.3348], ["Ga", "2a", 0.674, 0, 0.8311], ["Ga", "2a", 0.9855, 0, 0.474]], "relaxed_in": "r²SCAN", "starting_structure": "a calculated one from the Alexandria database"}, "ground_state": {"method": "r²SCAN", "program": "dft", "energy_above_hull_meV_per_atom": 112, "magnetic_order": "ferrimagnetic"}, "notes_on_the_results": {"notes": ["The plasma frequency is 5.46 eV at 7° from [10−1], 4.41 along b and 3.61 at 22° from the normal to the ab plane, with a root mean square of 4.56.", "The resistivity times λ is 11.1 × 10⁻¹⁶ Ω m² at 16° from a, 15.1 along b and 23.4 at 16° from the normal to the ab plane, with a harmonic mean of 15.1.", "The mean plasma frequency is 3.04 eV for the majority spin and 3.40 eV for the minority spin, which add in squares. In these sums the two spins have 0.19 and 0.13 states per eV and atom, with root-mean-square velocities of 5.22 and 7.10 × 10⁵ m/s. With one relaxation time, the current's spin polarisation is 11%, in favour of the minority spin.", "The remaining notes are on the crystal's structure and ground state.", "The crystal lies 112 meV per atom above another structure of this formula, one built by analogy with a form of MnPtGa, in space group P6_3/mmc."]}, "run_times": {"this_property": ["r²SCAN single point with band energies, 3 runs (6 atoms, 1,152 k-points, spin-polarised): from 20 s (bands at 320 k-points) to 48 s (bands at 614 k-points) on 16 vCPUs, summing to 97 s.", "BoltzTraP2, band interpolation and Boltzmann transport, 2 runs (6 atoms, 8 bands): 11 s (262 irreducible k-points) and 11 s (614 irreducible k-points) on 4 vCPUs (AMD EPYC).", "Together these used 27 vCPU-minutes."]}}